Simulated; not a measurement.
{"formula": "Ba2MgPtO6", "space_group": "Fm-3m", "property": "electric field gradients and quadrupole couplings", "method": {"name": "r²SCAN", "program": "dft", "known_error": "In our tests on 74 crystals, none a known magnet or with a U, 83 quadrupole couplings lay typically 10% from the measured ones, but small ones can be far off, and in four salts with nearly degenerate d orbitals Fe's Mössbauer splittings were mostly 1.6 to 3 times too large."}, "notes": ["The gradients are for atoms at rest. Vzz is the tensor's principal value of largest size. A coupling is the size of eQVzz/h, for the isotope's tabulated quadrupole moment Q (Stone, IAEA, INDC(NDS)-0833, 2021).", "Spin–orbit coupling is left out, which can move the gradients at and beside Pt. In our tests it moved some heavy elements' by next to nothing, and Bi's in Bi₂Se₃ by over half.", "The gradients are those of the magnetic state, whose order, uneven filling of the orbitals or slight distortion can give a site a gradient or an asymmetry that the structure's symmetry forbids. Where it makes a site's atoms differ, the largest is given. An NQR line leaves out the hyperfine field of that order, which would split it.", "The remaining notes are on the crystal's structure and ground state.", "Without a U, r²SCAN can turn an insulating oxide or halide with moments into a metal.", "The magnetic orders were compared without spin–orbit coupling, which is strong on Pt, and can change which is lowest.", "r²SCAN can give a metal moments that are too large, or that the real one lacks, and can choose the wrong order."], "caution": "The crystal's structure or ground state is in some doubt; see the notes after the results.", "values": {"sites": {"Ba": {"Vzz_1e21_V_per_m2": 0.0}, "Mg": {"Vzz_1e21_V_per_m2": 0.0}, "Pt": {"Vzz_1e21_V_per_m2": 0.0}, "O": {"Vzz_1e21_V_per_m2": 11.1, "asymmetry": 0.0, "Vzz_axis": "along ⟨100⟩ (along its bonds to Mg and Pt)", "isotope": "17O", "quadrupole_coupling_size_MHz": 6.85, "highest_NQR_line_MHz": 2.05}}}, "structure": {"cell": {"a": 8.09}, "sites": [["Ba", "8c", 0.25, 0.25, 0.25], ["Mg", "4a", 0, 0, 0], ["Pt", "4b", 0.5, 0.5, 0.5], ["O", "24e", 0.2579, 0, 0]], "relaxed_in": "r²SCAN", "starting_structure": "a calculated one from the Alexandria database"}, "ground_state": {"method": "r²SCAN", "program": "dft", "energy_above_hull_meV_per_atom": 0, "magnetic_order": "ferromagnetic"}, "notes_on_the_results": {"notes": ["Among the atoms of O, Vzz lies along 3 different directions.", "By Löwdin's projections, O's p orbital along the axis of Vzz holds 1.52 electrons, and the two across it 1.73 each on average. These counts move charge from anions to cations, so they compare only between sites with like neighbours, and to about 0.03 electron. In our tests such counts followed large changes of a gradient, but not always those of about 10%.", "The remaining notes are on the crystal's structure and ground state.", "By the formula's charges, its Pt has four 5d electrons, and in an octahedron spin–orbit coupling usually leaves such an ion with no moment (J = 0). So the real crystal may well have no moments on Pt, and no order of them. In our tests K₂OsBr₆ and Ba₂YIrO₆ kept their moments even with the coupling, though both are really non-magnetic (Warzanowski et al., doi:10.1103/PhysRevB.108.125120, 2023; and Hammerath et al., arXiv:1707.06027, 2017)."]}, "run_times": {"this_property": ["r²SCAN single point with electric field gradients (10 atoms, 14×14×14 k-mesh, spin-polarised): 22 s on 16 vCPUs (AMD EPYC).", "r²SCAN single point with electric field gradients (10 atoms, 11×11×11 k-mesh, spin-polarised): 32 s on 4 vCPUs (AMD EPYC).", "r²SCAN single point (10 atoms, 9×9×9 k-mesh, spin-polarised): 26 s on 4 vCPUs (AMD EPYC).", "Together these used 9.7 vCPU-minutes."]}}